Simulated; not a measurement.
{"formula": "Ba2InAlO5", "space_group": "P6_3/mmc", "property": "band gap", "method": {"name": "HSE06, without phonons or spin–orbit coupling, but for the values that name the coupling", "program": "dft", "known_error": "In our tests on 31 oxides and halides of Zn, Cd, Ga, In, Ge, Sn or Sb, HSE06's gap was nearly always narrower than the measured one, by 0.55 eV on average."}, "notes": ["The remaining notes are on the crystal's structure and ground state.", "A real form can lie above another if it is made at high pressure or temperature. DFT can also misrank two forms, as r²SCAN puts rutile above anatase, and hcp Co above bcc."], "structure": {"cell": {"a": 5.86, "c": 19.765}, "sites": [["Ba", "2a", 0, 0, 0], ["Ba", "2c", "1/3", "2/3", 0.25], ["Ba", "4f", "1/3", "2/3", 0.6057], ["In", "4f", "1/3", "2/3", 0.0667], ["Al", "4e", 0, 0, 0.1631], ["O", "2b", 0, 0, 0.25], ["O", "6g", 0.5, 0, 0], ["O", "12k", 0.1633, 0.3266, 0.1338]], "relaxed_in": "r²SCAN", "starting_structure": "a measured one from the Crystallography Open Database"}, "values": {"band_gap_eV": 3.43, "gap_type": "direct", "valence_top_at": "Γ", "conduction_bottom_at": "Γ", "least_direct_gap_eV": 3.43, "band_gap_with_spin_orbit_eV": 3.41}, "ground_state": {"method": "r²SCAN", "program": "dft", "energy_above_hull_meV_per_atom": 18, "band_gap_eV": 2.48, "magnetic_order": "none"}, "notes_on_the_results": {"notes": ["The gap with spin–orbit coupling is HSE06's, less the 0.02 eV that the coupling takes from the gap in r²SCAN on this structure.", "The remaining notes are on the crystal's structure and ground state.", "The crystal lies 18 meV per atom above another structure of this formula, one built by analogy with a form of Ba₂InGaO₅, in space group Imma."]}, "run_times": {"this_property": ["HSE06 single point (36 atoms, 32 k-points): 24 s on 32 vCPUs (AMD EPYC).", "r²SCAN+SOC single point with band energies (36 atoms, 32 k-points, with a search for the band edges over many further k-points): 32 s on 16 vCPUs (AMD EPYC).", "Together these used 21 vCPU-minutes.", "Of these, the runs added for a study of the band edges with spin–orbit coupling (methods run: r²SCAN+SOC) used 8.5 vCPU-minutes.", "A calculation may also rest on runs that weren't added for it."]}}